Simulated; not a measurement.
{"formula": "BaZrO3", "space_group": "Pm-3m", "property": "relaxed structure and ground state", "method": {"name": "LAK", "program": "VASP 6.6.1", "in_general": "The crystal is relaxed with density functional theory in VASP, a plane-wave PAW code, using LAK, a meta-GGA functional, with spin. DFT starts from a learned potential's guess (PET-MAD or PET-OMat) where that lies near the starting structure, and from the starting structure too where the guess goes far. A few collinear magnetic orders are tried wherever a moment survives, and the relaxation keeps the starting symmetry unless such an order lowers it. All this is at 0 K, for perfectly ordered crystals, without zero-point energy, spin–orbit coupling, a Hubbard U or long-range dispersion forces. VASP gives the energies, forces and stresses, and our own optimiser moves the atoms and the cell, with the stress corrected for the finite cutoff."}, "values": {"volume_Å3_per_atom": 15.24, "density_g_per_cm3": 6.03, "formation_energy_eV_per_atom": -3.601, "band_gap_eV": 3.79, "least_direct_gap_eV": 4.07, "magnetic_order": "none"}, "structure": {"cell": {"a": 4.24}, "sites": [["Ba", "1a", 0, 0, 0], ["Zr", "1b", 0.5, 0.5, 0.5], ["O", "3c", 0, 0.5, 0.5]], "relaxed_in": "LAK", "starting_structure": "a measured one from the Crystallography Open Database", "before_relaxation": {"space_group": "Pm-3m", "cell": {"a": 4.191}, "sites": [["Ba", "1a", 0, 0, 0], ["Zr", "1b", 0.5, 0.5, 0.5], ["O", "3c", 0, 0.5, 0.5]]}}, "measured": ["Measured at an unlisted temperature: a = 4.191 Å (Levin et al., Journal of Solid State Chemistry 175, 170, 2003; COD 1532743). The relaxed volume is 3.5% larger."], "notes_on_the_results": {"notes": ["Relaxed BaZrO₃: space group Pm-3m, 5 atoms in the primitive cell, 15.24 Å³ per atom, 6.03 g/cm³", "Neighbours: Ba has 12 O at 3.00 Å [BaO₁₂ cuboctahedron]. Zr has 6 O at 2.12 Å [ZrO₆ octahedron]. O has 2 Zr at 2.12 Å (180° apart) and 4 Ba at 3.00 Å. The shortest Ba–Zr distance is 3.67 Å.", "Formation energy: −3.601 eV per atom, from bcc Ba (space group Im-3m), hcp Zr (space group P6_3/mmc) and O₂ molecules.", "Magnetism: no moments survive from a start with parallel spins.", "Band gap (LAK): 3.79 eV, indirect, from R to Γ. The least direct gap is 4.07 eV, at Γ."]}, "run_times": {"this_calculation": ["VASP, LAK single point, 2 runs (5 atoms): 38 s (256 k-points) and 63 s (54 k-points, spin-polarised, light settings) on 4 vCPUs (AMD EPYC).", "The learned potential PET-OMat, finite-difference Hessian to precondition DFT's relaxation (5 atoms): 10 s on 4 vCPUs (AMD EPYC).", "VASP, LAK relaxation (5 atoms, 54 k-points, 3 steps): 72 s on 4 vCPUs (AMD EPYC).", "VASP, LAK single point with band energies (5 atoms, 108 k-points, bands at 52 k-points): 1.8 min on 4 vCPUs (AMD EPYC).", "Together these used 19 vCPU-minutes."]}}